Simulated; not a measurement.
{"formula": "Ni8Ir2Zn", "space_group": "C2/m", "property": "Bader charges", "method": {"name": "r²SCAN, with Bader's analysis of the density", "program": "our DFT code", "known_error": "In our tests on over 100 crystals, our DFT code's and VASP's mean charges of an element differed by 0.01 e in the median, and by about 0.3 e at most, in perchlorates, where our DFT code's match a calculation with all the electrons."}, "notes": ["Sites are numbered by element in the order of the structure's list, and are given only where an element's atoms differ by 0.05 e or more.", "A Bader charge is not an oxidation state: in a salt it's usually smaller, and in an alloy it also counts how the atoms share the space.", "Our own script averages the atoms' charges, and gives any maximum of the density on a bond between two like atoms of a non-metal or metalloid to those atoms.", "Electrons between the atoms, as in an electride, count as an atom's unless the density has a maximum there.", "The values leave out spin–orbit coupling.", "The remaining notes are on the crystal's structure and ground state.", "r²SCAN can give a metal moments that are too large, or that the real one lacks, and can choose the wrong order."], "values": {"mean_charges_e": {"Ni": 0.06, "Ir": -0.4, "Zn": 0.3}, "charges_of_unlike_sites_e": {"Ni1": 0.09, "Ni2": 0.09, "Ni3": 0.06, "Ni4": 0.0}, "mean_basin_volumes_Å3": {"Ni": 10.6, "Ir": 15.5, "Zn": 10.8}}, "structure": {"cell": {"a": 12.881, "b": 3.594, "c": 5.677, "beta": 105.68}, "sites": [["Ni", "4i", 0.0875, 0, 0.4549], ["Ni", "4i", 0.1809, 0, 0.9137], ["Ni", "4i", 0.3663, 0, 0.8205], ["Ni", "4i", 0.4543, 0, 0.2759], ["Ir", "4i", 0.2743, 0, 0.3579], ["Zn", "2a", 0, 0, 0]], "relaxed_in": "r²SCAN", "starting_structure": "a calculated one from the Alexandria database"}, "ground_state": {"method": "r²SCAN", "program": "our DFT code", "energy_above_hull_meV_per_atom": 19, "magnetic_order": "ferromagnetic"}, "run_times": {"this_property": ["Our DFT code, r²SCAN single point with Bader charges (11 atoms, 800 k-points, spin-polarised): 2.8 min on 16 vCPUs (Intel Xeon)."]}}